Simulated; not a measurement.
{"formula": "MnSeO4·H2O", "space_group": "C2/c", "property": "Bader charges", "method": {"name": "r²SCAN+U (U = 1.7 eV on Mn), with Bader's analysis of the density", "program": "our DFT code", "known_error": "In our tests on over 100 crystals, our DFT code's and VASP's mean charges of an element differed by 0.01 e in the median, and by about 0.3 e at most, in perchlorates, where our DFT code's match a calculation with all the electrons."}, "notes": ["Sites are numbered by element in the order of the structure's list, and are given only where an element's atoms differ by 0.05 e or more.", "A Bader charge is not an oxidation state: in a salt it's usually smaller, and in an alloy it also counts how the atoms share the space.", "Our own script averages the atoms' charges, and gives any maximum of the density on a bond between two like atoms of a non-metal or metalloid to those atoms.", "The remaining notes are on the crystal's structure and ground state.", "In our tests on oxides of divalent Mn or Ni, the gap in r²SCAN with a U was mostly too narrow, by up to 1.8 eV.", "r²SCAN+U can choose the wrong magnetic order, or give one to a crystal that really has none."], "structure": {"cell": {"a": 7.106, "b": 8.265, "c": 7.884, "beta": 116.13}, "sites": [["Mn", "4c", 0.25, 0.25, 0], ["H", "8f", 0.0834, 0.0411, 0.7076], ["Se", "4e", 0, 0.4137, 0.25], ["O", "4e", 0, 0.8886, 0.25], ["O", "8f", 0.0119, 0.3017, 0.0836], ["O", "8f", 0.2109, 0.4695, 0.8408]], "relaxed_in": "r²SCAN+U (U = 1.7 eV on Mn)", "starting_structure": "a calculated one from the Materials Project"}, "values": {"mean_charges_e": {"Mn": 1.62, "H": 0.65, "Se": 2.99, "O": -1.18}, "charges_of_unlike_sites_e": {"O1": -1.29, "O2": -1.15, "O3": -1.16}, "mean_basin_volumes_Å3": {"Mn": 10.1, "H": 1.7, "Se": 8.2, "O": 16.4}}, "ground_state": {"method": "r²SCAN+U", "program": "our DFT code", "energy_above_hull_meV_per_atom": 22, "magnetic_order": "antiferromagnetic"}, "run_times": {"this_property": ["Our DFT code, r²SCAN+U single point with Bader charges (36 atoms, 120 k-points, spin-polarised): 49 s on 16 vCPUs (AMD EPYC)."]}}